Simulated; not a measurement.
{"formula": "C23H45N3O3", "space_group": "P1", "property": "spin–orbit splittings at the band edges", "method": {"name": "r²SCAN with spin–orbit coupling", "program": "dft", "known_error": "In our tests on 11 semiconductors with no atom heavier than tellurium, r²SCAN's split-off energies were typically 5% under the measured ones (in Carrier and Wei, arXiv:cond-mat/0403409), while its gaps are usually too narrow, and its spin splittings have had only one test against measurement (Sakano et al., arXiv:1205.3005)."}, "notes": ["The bands, and so the gap, were made self-consistent with spin–orbit coupling, with no atom moved.", "Coordinates of k are in the reciprocal axes of the conventional cell.", "The remaining notes are on the crystal's structure and ground state.", "In a crystal of molecules, the gap in r²SCAN+rVV10 was typically 35 to 45% narrower than by G₀W₀ in our tests."], "caution": "The crystal's structure or ground state is in some doubt; see the notes after the results.", "structure": {"cell": {"a": 4.975, "b": 5.004, "c": 25.512, "alpha": 83.82, "beta": 87.49, "gamma": 63.48}, "sites": [["C", "1a", 0, 0, 0], ["C", "1a", 0.0263, -0.0543, 0.2653], ["C", "1a", 0.0736, -0.1006, 0.6262], ["C", "1a", 0.0999, 0.5202, 0.4989], ["C", "1a", 0.094, 0.0332, 0.0542], ["C", "1a", 0.1328, 0.6828, 0.9229], ["C", "1a", 0.107, 0.7803, 0.0939], ["C", "1a", 0.2044, 0.5796, 0.5497], ["C", "1a", 0.2267, 0.7171, 0.9768], ["C", "1a", 0.2607, 0.3679, 0.8454], ["C", "1a", 0.3582, 0.4026, 0.899], ["C", "1a", 0.4102, 0.5858, 0.3275], ["C", "1a", 0.4613, 0.298, 0.361], ["C", "1a", 0.4211, 0.3601, 0.1572], ["C", "1a", 0.485, 0.0851, 0.822], ["C", "1a", 0.724, 0.197, 0.3987], ["C", "1a", 0.6968, 0.2833, 0.1902], ["C", "1a", 0.7271, 0.5018, 0.7263], ["C", "1a", 0.7622, -0.0747, 0.4357], ["C", "1a", 0.7774, 0.0007, 0.2275], ["C", "1a", 0.8478, 0.1786, 0.6503], ["C", "1a", 0.9502, 0.218, 0.7031], ["C", "1a", 0.9701, 0.8542, 0.574], ["H", "1a", 0.0407, 0.3665, 0.8494], ["H", "1a", 0.1224, 0.7009, 0.6542], ["H", "1a", 0.0969, 0.882, 0.8959], ["H", "1a", 0.1169, 0.5036, 0.2803], ["H", "1a", 0.1691, 0.2211, 0.698], ["H", "1a", 0.198, 0.8324, 0.4488], ["H", "1a", 0.2693, 0.3114, 0.4849], ["H", "1a", 0.2655, 0.3797, 0.5779], ["H", "1a", 0.2879, -0.088, 0.6203], ["H", "1a", 0.2262, 0.5663, 0.8182], ["H", "1a", 0.2578, 0.3331, 0.3834], ["H", "1a", 0.2244, 0.4091, 0.1823], ["H", "1a", 0.2581, 0.5196, 1.004], ["H", "1a", 0.3122, 0.0379, 0.0521], ["H", "1a", 0.4102, 0.6062, 0.542], ["H", "1a", 0.3513, 0.7685, 0.3523], ["H", "1a", 0.3955, 0.2032, 0.9261], ["H", "1a", 0.4114, 0.0644, 0.7836], ["H", "1a", 0.4471, 0.7189, 0.974], ["H", "1a", 0.5006, 0.1215, 0.3357], ["H", "1a", 0.4527, 0.1693, 0.1359], ["H", "1a", 0.5172, 0.8841, 0.848], ["H", "1a", 0.5088, 0.5006, 0.7327], ["H", "1a", 0.5418, 0.6705, 0.1112], ["H", "1a", 0.5772, 0.4066, 0.8953], ["H", "1a", 0.6174, 0.5581, 0.3067], ["H", "1a", 0.5802, 0.019, 0.2508], ["H", "1a", 0.6314, 0.1697, 0.6554], ["H", "1a", 0.7047, 0.0845, 0.8169], ["H", "1a", 0.6896, 0.3778, 0.4231], ["H", "1a", 0.6553, 0.4711, 0.2128], ["H", "1a", 0.6907, 0.7016, 0.6997], ["H", "1a", 0.7602, 0.8329, 0.5799], ["H", "1a", 0.8036, 0.3777, 0.6227], ["H", "1a", 0.8043, 0.5263, 0.7641], ["H", "1a", 0.7812, 0.9968, 0.0035], ["H", "1a", 0.8416, 0.8058, 0.2053], ["H", "1a", 0.8932, 0.4963, 0.5055], ["H", "1a", 0.9321, 0.1503, 0.377], ["H", "1a", 0.8864, 0.2566, 0.1643], ["H", "1a", 0.9155, 0.0544, 0.5462], ["H", "1a", 0.9137, 0.6789, 0.9263], ["H", "1a", 0.9886, 0.0208, 0.7309], ["H", "1a", 0.9312, 0.2452, 0.0682], ["H", "1a", 0.9683, 0.1981, 0.9732], ["O", "1a", 0.0921, 0.1482, 0.2744], ["O", "1a", 0.5516, 0.8591, 0.4457], ["O", "1a", 0.8883, 0.7244, 0.1011], ["N", "1a", 0.1684, 0.668, 0.2897], ["N", "1a", 0.3668, 0.6205, 0.1199], ["N", "1a", 1.034, 0.7664, 0.4579]], "relaxed_in": "r²SCAN+rVV10", "starting_structure": "a measured one from the Crystallography Open Database"}, "values": {"r²SCAN_gap_without_the_coupling_eV": 5.28, "r²SCAN_gap_with_the_coupling_eV": 5.28, "valence_top_at": "Γ", "conduction_bottom_at": "near k = (0, 0.49, −0.08)", "valence_spin_splitting_meV": 0, "valence_spin_splitting_coefficient_α_eV_Å": "under 0.05", "conduction_spin_splitting_meV": 0, "conduction_spin_splitting_coefficient_α_eV_Å": "under 0.05"}, "ground_state": {"method": "r²SCAN+rVV10", "program": "dft", "energy_above_hull_meV_per_atom": 63, "magnetic_order": "none"}, "notes_on_the_results": {"notes": ["Without the coupling, the valence edge at the zone-boundary point k = (0, 0, 0.5) has three levels within 126 meV. With it, the second pair of levels there lies 52 meV lower than the first, and the third 126 meV lower. The closest fit to one threefold level has a split-off energy of 1.2 meV. That doesn't count as a value, since unrelated levels can fit so small an energy by chance.", "Without the coupling, the conduction edge isn't a threefold level that lies clear of the other bands, so it gets no split-off energy.", "Spins at the valence edge: the band's two branches lie within 1 meV of each other. Near Γ they have no splitting that is linear in k, or one with a coefficient under 0.05 eV Å. The fit gives about 0.008, which is too small to be resolved here.", "Spins at the conduction edge: the band's two branches lie within 1 meV of each other. Near the zone-boundary point k = (0, 0.5, 0) they have no splitting that is linear in k, or one with a coefficient under 0.05 eV Å.", "The remaining notes are on the crystal's structure and ground state.", "The crystal's relaxation moved far from the starting structure.", "Its volume ends 6% smaller than in the measured structure from which it began. The calculation leaves out thermal and zero-point expansion."]}, "run_times": {"this_property": ["r²SCAN single point, 2 runs (74 atoms): 13 s (25 k-points) and 44 s (96 k-points) on 16 vCPUs (AMD EPYC).", "r²SCAN single point with band energies, 2 runs (74 atoms, 25 k-points): 24 s (bands at 29 k-points) and 41 s (bands at 82 k-points) on 16 vCPUs (AMD EPYC).", "r²SCAN+SOC single point with band energies (74 atoms, 25 k-points, with a search for the band edges over many further k-points): 96 s on 16 vCPUs (AMD EPYC).", "Together these used 58 vCPU-minutes."]}}